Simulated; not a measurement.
{"formula": "Ca4In3Ga", "space_group": "P4/mmm", "property": "plasma frequency and Fermi velocity", "method": {"name": "r²SCAN", "program": "The DFT code and BoltzTraP2 26.3.1", "known_error": "In our tests on 28 metals, its plasma frequencies missed the measured ones by 13% in the median and were mostly too high, most of all in the magnets Fe and FeSn, at 1.7 and 2.6 times the measured."}, "notes": ["BoltzTraP2 interpolated the bands from 1539 irreducible k-points. The sums over the Fermi surface are at 300 K, without spin–orbit coupling. The plasma frequency is Drude's, unscreened. All electrons are taken to have one mean free path λ, which isn't calculated. Correlations that make electrons heavier are left out."], "structure": {"cell": {"a": 3.788, "c": 15.232}, "sites": [["Ca", "2g", 0, 0, 0.1273], ["Ca", "2g", 0, 0, 0.3849], ["In", "1c", 0.5, 0.5, 0], ["In", "2h", 0.5, 0.5, 0.2557], ["Ga", "1d", 0.5, 0.5, 0.5]], "relaxed_in": "r²SCAN", "starting_structure": "a calculated one from the Alexandria database"}, "values": {"plasma_frequency_eV": 5.87, "rms_fermi_velocity_1e5_m_per_s": 9.23, "resistivity_times_mean_free_path_1e-16_ohm_m2": 13.6, "lowest_plasma_frequency_eV": 5.57, "highest_plasma_frequency_eV": 6.02, "resistivity_times_mean_free_path_along_best_axis_1e-16_ohm_m2": 12.9, "resistivity_times_mean_free_path_along_worst_axis_1e-16_ohm_m2": 15.2}, "ground_state": {"method": "r²SCAN", "program": "dft", "energy_above_hull_meV_per_atom": 23, "magnetic_order": "none"}, "notes_on_the_results": {"notes": ["The plasma frequency is 6.02 eV in the ab plane and 5.57 along c, with a root mean square of 5.87. On their own k-mesh, these sums have 0.42 states per eV and atom at the Fermi level.", "The resistivity times λ is 12.9 × 10⁻¹⁶ Ω m² in the ab plane and 15.2 along c, with a harmonic mean of 13.6."]}, "run_times": {"this_property": ["r²SCAN single point with band energies, 2 runs (8 atoms, 256 k-points): 20 s (bands at 45 k-points) and 21 s (bands at 98 k-points) on 4 vCPUs (AMD EPYC).", "r²SCAN single point with band energies, 7 runs (8 atoms, 256 k-points): from 12 s (bands at 255 k-points) to 19 s (bands at 1,539 k-points) on 16 vCPUs (AMD EPYC), summing to 1.7 min.", "BoltzTraP2, band interpolation and Boltzmann transport, 5 runs (8 atoms, 8 bands): from 16 s (45 irreducible k-points) to 36 s (1,539 irreducible k-points) on 4 vCPUs (Intel Xeon), summing to 2.1 min.", "Together these used 38 vCPU-minutes."]}}